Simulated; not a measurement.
{"formula": "C13H19Cl2NO", "space_group": "P-1", "property": "effective masses", "method": {"name": "r²SCAN+rVV10 without spin–orbit coupling or phonons, as the bare bands' conductivity masses, averaged over each edge's carriers at 300 K", "program": "The DFT code and BoltzTraP2 26.3.1"}, "notes": ["A carrier's mass is the harmonic mean over directions.", "The distance to the next band is the least at one k-point, among the states within 0.1 eV of the edge.", "A density-of-states mass gives the effective density of states at 300 K, and can lie under the conductivity mass where a band isn't parabolic.", "Values are capped at 50 mₑ. A heavier mass is only rough, and the interpolation's noise can make it far too light.", "Coordinates of k are in the reciprocal axes of the conventional cell.", "The remaining notes are on the crystal's structure and ground state.", "In a crystal of molecules, the gap in r²SCAN+rVV10 was typically 35 to 45% narrower than by G₀W₀ in our tests."], "caution": "Some of these results are doubtful; see the notes after them.", "values": {"electron_mass_mₑ": 12, "electron_masses_by_direction_mₑ": {"at 5° from c": 5.8, "at 6° from the normal to the ac plane": 17, "at 5° from the normal to the bc plane": 45}, "electron_density_of_states_mass_mₑ": 8.0, "effective_density_of_conduction_states_at_300_K_per_cm3": 5.7e+20, "conduction_bottom_at": "zone-boundary point k = (0.5, 0, 0)", "distance_to_the_next_conduction_band_eV": 0.04, "hole_mass_mₑ": 12, "hole_masses_by_direction_mₑ": {"at 5° from [11−1]": 6.1, "at 25° from [1−11]": 14, "at 24° from [011]": "over 50"}, "hole_density_of_states_mass_mₑ": 12, "effective_density_of_valence_states_at_300_K_per_cm3": 1e+21, "valence_top_at": "zone-boundary point k = (0.5, 0.5, 0.5)", "distance_to_the_next_valence_band_eV": 0.0}, "structure": {"cell": {"a": 7.624, "b": 7.918, "c": 11.505, "alpha": 81.37, "beta": 77.85, "gamma": 89.48}, "sites": [["C", "2i", 0.0229, 0.0231, 0.2491], ["C", "2i", 0.0827, 0.1995, 0.5377], ["C", "2i", 0.0963, 0.8072, 0.4012], ["C", "2i", 0.1368, 0.3858, 0.8137], ["C", "2i", 0.1482, 0.92, 0.2949], ["C", "2i", 0.1565, 0.9856, 0.6899], ["C", "2i", 0.2098, 0.0974, 0.5814], ["C", "2i", 0.2347, 0.7483, 0.85], ["C", "2i", 0.2536, 0.832, 0.9586], ["C", "2i", 0.2947, 0.8802, 0.7371], ["C", "2i", 0.3218, 0.469, 0.7639], ["C", "2i", 0.3372, 0.5566, 0.6351], ["C", "2i", 0.468, 0.3375, 0.7717], ["H", "2i", 0.0283, 0.4755, 0.8087], ["H", "2i", 0.0695, 0.1123, 0.1676], ["H", "2i", 0.1198, 0.2869, 0.7604], ["H", "2i", 0.0972, 0.7023, 0.8601], ["H", "2i", 0.1252, 0.3269, 0.9071], ["H", "2i", 0.1927, 0.7255, 0.4373], ["H", "2i", 0.1691, 0.9437, 0.9641], ["H", "2i", 0.2136, 0.7412, 0.0413], ["H", "2i", 0.2302, 0.6478, 0.628], ["H", "2i", 0.2877, 0.9305, 0.2486], ["H", "2i", 0.3479, 0.101, 0.5322], ["H", "2i", 0.3209, 0.4593, 0.5801], ["H", "2i", 0.3331, 0.528, 0.932], ["H", "2i", 0.3931, 0.8727, 0.9493], ["H", "2i", 0.3984, 0.6028, 0.259], ["H", "2i", 0.4536, 0.2415, 0.7152], ["H", "2i", 0.4557, 0.2743, 0.8643], ["H", "2i", 0.467, 0.6218, 0.5992], ["H", "2i", 0.4857, 0.6382, 0.8249], ["O", "2i", 0.4544, 0.9002, 0.6923], ["N", "2i", 0.3523, 0.5975, 0.8444], ["Cl", "2i", 0.1454, 0.336, 0.4025], ["Cl", "2i", 0.2708, 0.3716, 0.0943]], "relaxed_in": "r²SCAN+rVV10", "starting_structure": "a measured one from the Crystallography Open Database"}, "ground_state": {"method": "r²SCAN+rVV10", "program": "dft", "energy_above_hull_meV_per_atom": 141, "magnetic_order": "none"}, "notes_on_the_results": {"notes": ["The valence band comes within 0.02 eV of its top at the zone-boundary point k = (0.5, 0, 0) too.", "Holes, whose edge lies at the zone-boundary point k = (0.5, 0.5, 0.5): 6.11 mₑ at 5° from [11−1], 14.3 at 25° from [1−11] and 110 at 24° from [011], with a harmonic mean of 12.4. Their band comes within 0.02 eV of that edge at the zone-boundary point k = (0.5, 0, 0), where the gap counts as direct. Their density-of-states mass, with all bands and valleys, is 11.8 mₑ. At the edge's own wavevector, the next band lies 0.03 eV lower. Among the states within 0.1 eV of the edge, that vertical distance falls to zero.", "HSE06 puts a band edge in another valley, so the masses may differ from these.", "The remaining notes are on the crystal's structure and ground state.", "Its volume ends 8% smaller than in the measured structure from which it began. The calculation leaves out thermal and zero-point expansion."], "on_the_method": {"known_error": "We have no test on crystals of molecules or on bands as narrow as its electrons' and holes', whose masses depend strongly on the functional, and whose real carriers often hop as small polarons."}}, "run_times": {"this_property": ["r²SCAN+rVV10 single point with band energies, 4 runs (72 atoms, 18 k-points): from 16 s (bands at 46 k-points) to 58 s (bands at 320 k-points) on 16 vCPUs (AMD EPYC), summing to 3.0 min.", "BoltzTraP2, band interpolation and Boltzmann transport (72 atoms, 9 bands, 301 irreducible k-points): 3 s on 4 vCPUs (AMD EPYC).", "Together these used 48 vCPU-minutes."]}}